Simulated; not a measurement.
{"formula": "HfCoNiGa", "space_group": "F-43m", "property": "plasma frequency and Fermi velocity", "method": {"name": "r²SCAN", "program": "The DFT code and BoltzTraP2 26.3.1", "known_error": "In our tests on 28 metals, its plasma frequencies missed the measured ones by 13% in the median and were mostly too high, most of all in the magnets Fe and FeSn, at 1.7 and 2.6 times the measured."}, "notes": ["BoltzTraP2 interpolated the bands from 120 irreducible k-points. The sums over the Fermi surface are at 300 K, without spin–orbit coupling. The plasma frequency is Drude's, unscreened. All electrons are taken to have one mean free path λ, which isn't calculated. Correlations that make electrons heavier are left out.", "These are the figures of the magnetic order that is given, and can change much with that order.", "The remaining notes are on the crystal's structure and ground state.", "r²SCAN puts the magnetic metals Cr, Fe and Co too low in energy beside many of their compounds, so one that has been made can seem unstable, most of all where that element is among its competing phases.", "r²SCAN can give a metal moments that are too large, or that the real one lacks, and can choose the wrong order."], "structure": {"cell": {"a": 6.043}, "sites": [["Hf", "4a", 0, 0, 0], ["Co", "4c", 0.25, 0.25, 0.25], ["Ni", "4d", 0.75, 0.75, 0.75], ["Ga", "4b", 0.5, 0.5, 0.5]], "relaxed_in": "r²SCAN", "starting_structure": "a calculated one from the Open Quantum Materials Database"}, "values": {"plasma_frequency_eV": 3.52, "rms_fermi_velocity_1e5_m_per_s": 5.85, "resistivity_times_mean_free_path_1e-16_ohm_m2": 25.3, "spin_polarisation_of_current_percent": 98}, "ground_state": {"method": "r²SCAN", "program": "dft", "energy_above_hull_meV_per_atom": 23, "magnetic_order": "ferromagnetic"}, "notes_on_the_results": {"notes": ["The mean plasma frequency is 3.50 eV for the majority spin and 0.34 eV for the minority spin, which add in squares. In these sums the two spins have 0.16 and 0.03 states per eV and atom, with root-mean-square velocities of 6.44 and 1.32 × 10⁵ m/s. With one relaxation time, the current's spin polarisation is 98%, in favour of the majority spin."]}, "run_times": {"this_property": ["r²SCAN single point with band energies, 3 runs (4 atoms, 16×16×16 k-mesh, spin-polarised): from 27 s (bands at 56 k-points) to 42 s (bands at 320 k-points) on 4 vCPUs (AMD EPYC), summing to 1.7 min.", "BoltzTraP2, band interpolation and Boltzmann transport, 2 runs (4 atoms, 8 bands): 18 s (56 irreducible k-points) and 20 s (120 irreducible k-points) on 4 vCPUs (AMD EPYC).", "Together these used 9.2 vCPU-minutes."]}}